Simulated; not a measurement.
{"material": "amorphous SiO₂/largely crystalline HfO₂ with an oxide layer of 50% Al and 50% Y", "family": "dipole layers between amorphous silica and largely crystalline hafnia", "design": {"dopant": "Y", "codopant": "Al", "share": 50}, "added_cations_1e14_per_cm2": {"Al": 3.63, "Y": 3.63}, "method": "Learned potentials made this structure. NEP89 quenched the two films, and PET-MAD relaxed them, and then, with every mass set to 25 u, melted the middle of the stack at 5000 K, held it at 3200 K for 4.5 ps, cooled it to 1400 K in 9 ps and then to 100 K, and relaxed it. r²SCAN at 500 eV (PAW, Γ point, dipole correction) then relaxed it for up to 12 steps, towards 0.12 eV/Å. Atoms tagged 0 stayed where the potentials put them, and those tagged 2 moved as one body. The undoped stacks' and crystalline oxides' values were calculated beforehand in the DFT code, with the same PAW files. A threshold shift is the vacuum step of a blank, which is the same stack with a layer of HfO₂, less this stack's.", "check_against_measurements": "This method missed its check: for six elements, differences between mean shifts were 0.32 V off, where 0.25 was allowed and predicting no change gives 0.44. That supports a large change's direction, and not its size. The other quantities are unchecked. Measured with Al alone, in other stacks: +40 mV for each 10¹⁴/cm² (Suarez-Segovia et al., IEEE Electron Device Letters), and +0.12 V for 0.56 nm of its oxide (Zheng et al., IEEE Transactions on Electron Devices, 2022). Measured with Y alone, in other stacks: −0.14 V for 0.1 nm of its oxide, and −0.22 V for 0.7 nm (Zheng et al., IEEE Transactions on Electron Devices, 2022).", "limits": "There is no silicon channel, gate metal or fixed charge, and the layer was put at the interface by hand. The potentials have no explicit long-range electrostatics. PET-MAD's energies favour large dipoles more than r²SCAN's do, so it probably exaggerates differences between layers. The slab's free faces can set its gap. The melt's height is fixed by an assumed volume for each oxide, which the added thickness mostly repeats.", "note": "This is one small glass. Its step scatters from glass to glass by 0.6 to 1.2 V, depending on the layer, so only the mean of many is a prediction. A state's shares are as the DFT code divides it among the atoms, and another division would give other shares.", "zero_of_the_shifts": "The blank only adds HfO₂ to HfO₂, which should shift nothing, yet its vacuum step lies 0.26 ± 0.05 V from that of the stack with no layer, for an unknown cause. So the zero of these shifts is unsure by about that much, and those from the blank were mostly more negative than the measured ones. This layer's mean shift is negative from the blank and positive from the stack with no layer, so the calculation doesn't show which way it moves a threshold.", "threshold_shift_of_all_cells_V": {"mean": -0.181, "standard_error": 0.07, "cells": 128, "mean_from_the_stack_with_no_layer": 0.084}, "r2SCAN": {"vacuum_step_hafnia_less_silica_eV": -2.102, "slab_gap_eV": 3.869, "highest_filled_state_shares": {"O": 0.96, "Si": 0.01, "Hf": 0.01, "Y": 0.02, "Al": 0.0}, "lowest_empty_state_shares": {"O": 0.42, "Si": 0.0, "Hf": 0.58, "Y": 0.0, "Al": 0.0}, "threshold_shift_V": 0.277, "largest_force_left_eV_per_angstrom": 0.109, "dopants": {"Al": {"effective_coordination_number": 4.29, "oxygen_bond_angstrom": 1.793, "share_of_its_oxygens_on_Si": 0.33, "share_of_its_oxygens_on_Hf": 0.5}, "Y": {"effective_coordination_number": 4.88, "oxygen_bond_angstrom": 2.254, "share_of_its_oxygens_on_Si": 0.5, "share_of_its_oxygens_on_Hf": 0.5}}, "Si_O_Si_bridges": 41, "oxygens_on_one_Si": 14, "O_O_bonds": 0}, "structure_from_the_learned_potentials": {"cell_angstrom": [10.5, 10.5, 29.0], "elements": "O Si O O O O O O Si Si O O O Si O O O Si O O Si O O O Si Si O Si Si Si Si O O O O O O Si Si O Si O Si O O O O O Si Si O O O Si O O O Si O O Si O Si O O Si Si O O O O O Hf O O O Hf O O O O O O O O O Hf O Hf O O O O O O O Hf O O O O O Hf O Hf O O O Hf O Hf Hf Hf O O O Hf O Hf Hf O O O Hf Hf O Hf O Hf O O Hf O O O Hf O Hf Hf Hf O Hf O O O O Y O O Al Al Y Al Y O O O O Al Y O O O O", "tags": "11000011000111110101000110110001100010001001010111000100100101010110100021211122221122221212212211122111121222221212111121122122212211111212211111111111111111111111", "positions_angstrom": [[0.303, 4.674, 11.896], [0.748, 1.298, 9.481], [7.84, 9.416, 5.81], [8.157, 5.403, 7.599], [1.144, 0.239, 6.056], [3.814, 4.537, 5.797], [7.58, 9.259, 10.287], [6.702, 1.041, 9.948], [5.002, 1.686, 6.332], [2.759, 5.348, 6.76], [5.724, 2.92, 5.586], [1.142, 0.352, 13.771], [5.018, 3.015, 10.223], [3.69, 2.357, 16.605], [5.06, 5.596, 10.202], [6.051, 9.204, 12.702], [7.448, 3.324, 9.107], [9.312, 5.184, 11.503], [1.737, 1.59, 8.178], [4.93, 9.736, 10.313], [8.158, 5.497, 5.971], [0.932, 2.723, 5.858], [3.029, 6.828, 6.178], [9.243, 5.069, 9.901], [9.914, 8.158, 11.978], [9.995, 9.21, 8.862], [10.143, 8.647, 10.429], [1.41, 3.615, 11.369], [6.322, 9.556, 6.376], [4.019, 7.942, 6.794], [8.679, 4.283, 8.649], [2.898, 4.266, 11.171], [9.228, 6.704, 11.958], [1.177, 5.092, 6.658], [6.14, 9.698, 7.994], [0.122, 8.522, 5.813], [9.656, 1.326, 12.275], [4.744, 5.787, 8.656], [5.435, 4.437, 6.041], [9.903, 0.354, 8.911], [4.525, 4.308, 11.077], [5.652, 0.36, 5.715], [0.051, 3.935, 6.436], [5.316, 4.403, 12.476], [9.838, 3.474, 7.831], [6.998, 4.022, 14.493], [8.956, 8.503, 7.849], [1.236, 0.521, 10.877], [0.738, 1.136, 12.38], [6.135, 2.393, 9.242], [4.578, 7.365, 8.23], [5.369, 8.294, 5.962], [9.338, 4.465, 5.482], [4.635, 9.421, 11.858], [8.583, 6.984, 5.571], [2.973, 9.179, 6.703], [0.716, 2.846, 10.085], [1.333, 9.26, 6.66], [5.412, 1.902, 7.877], [1.582, 2.524, 12.549], [9.041, 8.372, 6.228], [4.535, 1.876, 15.294], [1.845, 1.586, 6.559], [4.502, 3.354, 17.546], [5.596, 4.886, 7.603], [6.744, 4.868, 13.176], [6.366, 9.941, 9.56], [3.397, 1.702, 6.149], [0.668, 8.046, 13.041], [3.217, 5.222, 8.342], [0.969, 8.95, 8.217], [6.674, 5.241, 5.342], [6.454, 7.732, 23.232], [9.469, 8.001, 17.57], [10.411, 5.994, 23.605], [0.304, 5.826, 18.269], [5.206, 1.041, 19.538], [5.484, 10.056, 15.249], [2.353, 9.49, 23.652], [5.158, 9.481, 23.601], [2.671, 4.234, 21.828], [10.452, 4.245, 21.642], [4.097, 9.64, 19.858], [3.863, 2.466, 20.019], [2.353, 5.984, 23.646], [7.927, 0.735, 21.841], [6.453, 0.733, 23.228], [7.599, 9.486, 23.658], [10.225, 4.191, 19.36], [10.458, 0.737, 21.645], [6.918, 8.148, 18.794], [10.403, 2.497, 23.596], [2.677, 0.735, 21.837], [6.555, 2.447, 19.795], [5.208, 7.727, 21.643], [7.93, 7.74, 21.847], [2.683, 9.616, 18.212], [1.725, 3.904, 19.041], [4.039, 8.009, 17.802], [5.2, 4.231, 21.636], [2.347, 2.489, 23.647], [9.18, 2.362, 15.411], [3.661, 4.372, 19.121], [8.913, 0.847, 17.925], [1.265, 4.601, 16.912], [10.46, 7.751, 21.652], [3.951, 0.899, 17.499], [7.924, 4.241, 21.835], [3.791, 5.984, 22.119], [7.594, 2.486, 23.647], [9.042, 5.99, 22.131], [1.203, 4.238, 23.225], [2.915, 7.159, 16.31], [5.206, 0.728, 21.64], [2.193, 2.788, 16.203], [5.156, 5.977, 23.597], [10.216, 7.529, 19.294], [9.316, 9.438, 19.908], [7.983, 9.333, 17.505], [5.182, 7.53, 19.403], [5.152, 2.485, 23.594], [10.362, 3.148, 17.496], [4.03, 0.189, 12.797], [1.209, 7.74, 23.235], [1.204, 0.738, 23.23], [1.46, 8.396, 19.103], [3.793, 9.485, 22.124], [7.599, 5.982, 23.656], [9.037, 2.49, 22.122], [6.278, 0.052, 18.061], [10.409, 9.498, 23.616], [3.788, 2.485, 22.117], [5.752, 5.525, 19.052], [6.754, 1.38, 13.534], [3.645, 6.15, 20.076], [6.015, 8.096, 14.405], [9.546, 9.922, 15.85], [6.449, 4.234, 23.224], [10.183, 0.683, 19.449], [9.046, 9.49, 22.136], [2.678, 7.737, 21.84], [7.087, 4.313, 19.745], [1.23, 0.554, 18.225], [8.97, 5.794, 20.055], [8.908, 8.998, 12.969], [2.131, 9.055, 16.226], [9.67, 8.068, 15.042], [1.176, 6.24, 15.69], [7.466, 8.28, 15.776], [7.533, 2.421, 14.752], [8.566, 2.51, 17.176], [7.909, 0.17, 11.985], [5.156, 0.808, 13.992], [0.368, 1.075, 15.892], [8.23, 3.958, 18.224], [7.992, 4.5, 12.15], [6.664, 6.432, 13.585], [6.963, 1.938, 16.387], [5.659, 0.739, 16.56], [2.44, 9.058, 13.681], [3.042, 5.43, 17.371], [9.426, 2.455, 20.085], [4.102, 7.536, 14.805], [3.589, 8.265, 12.095]]}, "structure_after_r2SCAN": {"cell_angstrom": [10.5, 10.5, 29.0], "elements": "O Si O O O O O O Si Si O O O Si O O O Si O O Si O O O Si Si O Si Si Si Si O O O O O O Si Si O Si O Si O O O O O Si Si O O O Si O O O Si O O Si O Si O O Si Si O O O O O Hf O O O Hf O O O O O O O O O Hf O Hf O O O O O O O Hf O O O O O Hf O Hf O O O Hf O Hf Hf Hf O O O Hf O Hf Hf O O O Hf Hf O Hf O Hf O O Hf O O O Hf O Hf Hf Hf O Hf O O O O Y O O Al Al Y Al Y O O O O Al Y O O O O", "tags": "11000011000111110101000110110001100010001001010111000100100101010110100021211122221122221212212211122111121222221212111121122122212211111212211111111111111111111111", "positions_angstrom": [[0.265, 4.578, 11.944], [0.752, 1.274, 9.455], [7.84, 9.416, 5.81], [8.157, 5.403, 7.599], [1.144, 0.239, 6.056], [3.814, 4.537, 5.797], [7.529, 9.202, 10.243], [6.668, 1.011, 9.953], [5.002, 1.686, 6.332], [2.759, 5.348, 6.76], [5.724, 2.92, 5.586], [1.108, 0.147, 13.62], [4.984, 2.99, 10.176], [3.457, 1.975, 16.288], [5.035, 5.57, 10.208], [5.906, 9.095, 12.481], [7.448, 3.324, 9.107], [9.284, 5.061, 11.493], [1.737, 1.59, 8.178], [4.835, 9.676, 10.129], [8.158, 5.497, 5.971], [0.932, 2.723, 5.858], [3.029, 6.828, 6.178], [9.282, 5.036, 9.895], [9.815, 8.033, 11.906], [9.995, 9.21, 8.862], [10.095, 8.591, 10.402], [1.381, 3.54, 11.385], [6.322, 9.556, 6.376], [4.019, 7.942, 6.794], [8.679, 4.283, 8.649], [2.854, 4.213, 11.169], [9.119, 6.582, 11.928], [1.177, 5.092, 6.658], [6.14, 9.698, 7.994], [0.122, 8.522, 5.813], [9.679, 1.186, 12.128], [4.744, 5.787, 8.656], [5.435, 4.437, 6.041], [9.903, 0.354, 8.911], [4.475, 4.264, 11.033], [5.652, 0.36, 5.715], [0.051, 3.935, 6.436], [5.259, 4.29, 12.436], [9.838, 3.474, 7.831], [6.916, 3.88, 14.419], [8.956, 8.503, 7.849], [1.308, 0.45, 10.785], [0.758, 1.011, 12.272], [6.138, 2.377, 9.235], [4.578, 7.365, 8.23], [5.369, 8.294, 5.962], [9.338, 4.465, 5.482], [4.49, 9.267, 11.626], [8.583, 6.984, 5.571], [2.973, 9.179, 6.703], [0.678, 2.797, 10.098], [1.333, 9.26, 6.66], [5.412, 1.902, 7.877], [1.558, 2.416, 12.534], [9.041, 8.372, 6.228], [4.33, 1.606, 14.98], [1.845, 1.586, 6.559], [4.293, 2.912, 17.272], [5.596, 4.886, 7.603], [6.712, 4.707, 13.076], [6.328, 9.922, 9.537], [3.397, 1.702, 6.149], [0.57, 7.846, 12.944], [3.217, 5.222, 8.342], [0.969, 8.95, 8.217], [6.674, 5.241, 5.342], [6.161, 7.269, 22.867], [9.132, 7.448, 17.245], [10.117, 5.531, 23.24], [0.098, 5.398, 17.969], [4.936, 0.614, 19.188], [5.187, 9.78, 14.909], [2.059, 9.027, 23.288], [4.864, 9.018, 23.237], [2.378, 3.771, 21.464], [10.158, 3.782, 21.277], [3.821, 9.193, 19.498], [3.557, 1.992, 19.668], [2.06, 5.521, 23.282], [7.633, 0.272, 21.476], [6.159, 0.27, 22.864], [7.305, 9.023, 23.294], [9.987, 3.74, 19.023], [10.164, 0.274, 21.28], [6.632, 7.755, 18.516], [10.11, 2.034, 23.231], [2.383, 0.272, 21.472], [6.28, 2.018, 19.478], [4.914, 7.264, 21.279], [7.636, 7.276, 21.483], [2.425, 9.175, 17.843], [1.474, 3.469, 18.704], [3.771, 7.544, 17.472], [4.907, 3.768, 21.271], [2.053, 2.026, 23.282], [8.931, 1.971, 15.123], [3.398, 3.925, 18.795], [8.648, 0.464, 17.65], [1.023, 4.199, 16.564], [10.166, 7.288, 21.288], [3.697, 0.488, 17.127], [7.63, 3.778, 21.471], [3.498, 5.521, 21.754], [7.301, 2.023, 23.282], [8.748, 5.526, 21.767], [0.91, 3.775, 22.86], [2.757, 6.695, 15.938], [4.913, 0.265, 21.276], [1.959, 2.403, 15.906], [4.863, 5.514, 23.232], [9.947, 7.065, 18.945], [9.021, 9.003, 19.514], [7.767, 8.957, 17.286], [4.913, 7.091, 19.071], [4.858, 2.022, 23.23], [10.135, 2.716, 17.177], [3.811, 0.014, 12.511], [0.916, 7.276, 22.87], [0.91, 0.275, 22.865], [1.151, 8.028, 18.752], [3.499, 9.022, 21.759], [7.306, 5.52, 23.292], [8.743, 2.027, 21.757], [6.027, -0.352, 17.723], [10.115, 9.034, 23.251], [3.494, 2.022, 21.753], [5.493, 5.102, 18.718], [6.544, 1.24, 13.282], [3.355, 5.702, 19.724], [5.843, 7.89, 14.113], [9.483, 9.494, 15.738], [6.156, 3.771, 22.859], [9.958, 0.233, 19.108], [8.752, 9.027, 21.771], [2.384, 7.274, 21.476], [6.831, 3.882, 19.38], [1.006, 0.149, 17.881], [8.699, 5.338, 19.704], [8.811, 8.867, 12.886], [1.949, 8.582, 15.886], [9.499, 7.662, 14.873], [0.958, 5.835, 15.375], [7.216, 8.099, 15.528], [7.287, 2.216, 14.54], [8.336, 2.096, 16.882], [7.894, 0.07, 11.912], [4.97, 0.579, 13.674], [0.159, 0.745, 15.64], [7.991, 3.54, 17.886], [7.978, 4.304, 12.087], [6.707, 6.283, 13.39], [6.716, 1.606, 16.123], [5.431, 0.392, 16.248], [2.355, 8.829, 13.504], [2.823, 4.966, 17.015], [9.186, 2.0, 19.736], [3.992, 7.157, 14.508], [3.513, 8.056, 11.881]]}, "run_times": ["melt and quench of 2 cells with the learned potential PET-MAD, 64 runs (164 atoms): 1,967 to 5,320 s each on 4 vCPUs (AMD EPYC, Intel Xeon).", "r²SCAN relaxation, 128 runs (164 atoms): 101 to 835 s each on 16 vCPUs (AMD EPYC, Intel Xeon).", "HSE06 single point, 4 runs (164 atoms): 487 to 615 s each on 16 vCPUs (AMD EPYC)."]}